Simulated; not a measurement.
{"formula": "YPd5P2", "space_group": "Immm", "property": "plasma frequency and Fermi velocity", "method": {"name": "r²SCAN", "program": "The DFT code and BoltzTraP2 26.3.1", "known_error": "In our tests on 28 metals, its plasma frequencies missed the measured ones by 13% in the median and were mostly too high, most of all in the magnets Fe and FeSn, at 1.7 and 2.6 times the measured."}, "notes": ["BoltzTraP2 interpolated the bands from 1719 irreducible k-points. The sums over the Fermi surface are at 300 K, without spin–orbit coupling. The plasma frequency is Drude's, unscreened. All electrons are taken to have one mean free path λ, which isn't calculated. Correlations that make electrons heavier are left out."], "structure": {"cell": {"a": 4.031, "b": 6.988, "c": 9.216}, "sites": [["Y", "2a", 0, 0, 0], ["Pd", "2d", 0.5, 0, 0.5], ["Pd", "8l", 0, 0.1995, 0.3475], ["P", "4j", 0.5, 0, 0.2471]], "relaxed_in": "r²SCAN", "starting_structure": "a calculated one from the Alexandria database"}, "values": {"plasma_frequency_eV": 3.37, "rms_fermi_velocity_1e5_m_per_s": 3.78, "resistivity_times_mean_free_path_1e-16_ohm_m2": 17.6, "lowest_plasma_frequency_eV": 3.02, "highest_plasma_frequency_eV": 3.68, "resistivity_times_mean_free_path_along_best_axis_1e-16_ohm_m2": 16.1, "resistivity_times_mean_free_path_along_worst_axis_1e-16_ohm_m2": 20.5}, "ground_state": {"method": "r²SCAN", "program": "dft", "energy_above_hull_meV_per_atom": 65, "magnetic_order": "none"}, "notes_on_the_results": {"notes": ["The plasma frequency is 3.68 eV along c, 3.37 along b and 3.02 along a, with a root mean square of 3.37. On their own k-mesh, these sums have 0.49 states per eV and atom at the Fermi level.", "The resistivity times λ is 16.1 × 10⁻¹⁶ Ω m² along c, 16.8 along b and 20.5 along a, with a harmonic mean of 17.6."]}, "run_times": {"this_property": ["r²SCAN single point with band energies (8 atoms, 360 k-points, bands at 106 k-points): 13 s on 4 vCPUs (AMD EPYC).", "r²SCAN single point with band energies, 7 runs (8 atoms, 360 k-points): from 9 s (bands at 320 k-points) to 17 s (bands at 859 k-points) on 16 vCPUs (AMD EPYC), summing to 84 s.", "BoltzTraP2, band interpolation and Boltzmann transport, 4 runs (8 atoms, 5 bands): from 3 s (106 irreducible k-points) to 16 s (1,719 irreducible k-points) on 4 vCPUs (AMD EPYC), summing to 28 s.", "Together these used 25 vCPU-minutes."]}}